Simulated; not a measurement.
{"formula": "CaZr2Pd9", "space_group": "P4/mmm", "property": "Bader charges", "method": {"name": "r²SCAN, with Bader's analysis of the density", "program": "our DFT code", "known_error": "In our tests on over 100 crystals, our DFT code's and VASP's mean charges of an element differed by 0.01 e in the median, and by about 0.3 e at most, in perchlorates, where our DFT code's match a calculation with all the electrons."}, "notes": ["A Bader charge is not an oxidation state: in a salt it's usually smaller, and in an alloy it also counts how the atoms share the space.", "Our own script averages the atoms' charges, and gives any maximum of the density on a bond between two like atoms of a non-metal or metalloid to those atoms.", "Electrons between the atoms, as in an electride, count as an atom's unless the density has a maximum there."], "values": {"mean_charges_e": {"Ca": 1.32, "Zr": 1.81, "Pd": -0.55}, "mean_basin_volumes_Å3": {"Ca": 11.4, "Zr": 12.4, "Pd": 17.8}}, "structure": {"cell": {"a": 4.024, "c": 12.115}, "sites": [["Ca", "1a", 0, 0, 0], ["Zr", "2g", 0, 0, 0.3321], ["Pd", "1c", 0.5, 0.5, 0], ["Pd", "2e", 0, 0.5, 0.5], ["Pd", "2h", 0.5, 0.5, 0.3384], ["Pd", "4i", 0, 0.5, 0.1767]], "relaxed_in": "r²SCAN", "starting_structure": "a calculated one from the Alexandria database"}, "ground_state": {"method": "r²SCAN", "program": "our DFT code", "energy_above_hull_meV_per_atom": 0, "magnetic_order": "none"}, "run_times": {"this_property": ["Our DFT code, r²SCAN single point with Bader charges (12 atoms, 432 k-points): 43 s on 4 vCPUs (Intel Xeon)."]}}